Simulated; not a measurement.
{"material": "amorphous Zr₅₂Cu₄₈", "family": "amorphous metals", "design": {"base": "Cu", "second": "Zr", "second_percent": 52, "third": null, "third_percent": 0, "fourth": null, "fourth_percent": 0}, "nominal_atomic_percent": {"Cu": 48.0, "Zr": 52.0}, "method": "One cell of this glass, which learned potentials quenched from the melt and DFT then relaxed. One cell's values scatter about the glass's. So fast a quench leaves more disorder than a real glass has, and the composition may really crystallise or unmix. VASP then calculated the cells in r²SCAN at one k-point, without spin. A cell counts as relaxed if no force is over 0.15 eV/Å. For the moduli, our DFT code relaxed the atoms of this cell further, to a tolerance of 0.01 eV/Å, in r²SCAN at one k-point, at VASP's volume and with spin treated as in VASP. No atom moved by more than 0.10 Å. Our DFT code then relaxed the atoms again under each of six strains, at ±1%. A cell gives no moduli if an atom then moves by over 0.15 Å. One k-point is coarse for a metal, so a finer mesh could move the moduli either way. The moduli are Voigt's averages, an upper bound. Neighbours are counted within the mean of their solid-angle shells, and their means are over the atoms. The mean bond length averages each kind of bond's median. The formation energy is from the elements' crystals and molecules, whose runs had their own cutoff and k-meshes, with no correction.", "check_against_measurements": {"summary": "Against measurements on amorphous metals, this method's mean error, and its root-mean-square error in a change, were: density 3% high and 9% (31 cases); Young's modulus 9% low and 17% (58 cases, and 2 with no value). Over amorphous materials of all sorts, they were 1% high and 2% for 50 bond lengths, and 1% high and 13% for 53 coordination numbers. No formation energy or thermal conductivity was compared. Magnetisations were compared almost only for alloys rich in Fe, Co and Ni. The spins start parallel, so a dilute alloy can keep a moment here and really be no ferromagnet, as Co₄₅Y₅₅ did, with 0.12 T. Moduli for which DFT relaxed the atoms under strain, as here, weren't compared with measurements. In those that were, a learned potential proposed how the atoms shift, which relaxes them less fully, and so gives stiffer values. So this record's method is probably further below measured moduli, on average, than that comparison shows.", "properties": {"density": {"bar": "missed, with an error in a change of 9%, against a bar of 5.5% and 80% for predicting no change", "least_change_taken_as_resolved": "10%"}, "Young's modulus": {"bar": "unchecked", "least_change_taken_as_resolved": "22%"}}}, "atoms_in_the_cell": {"Cu": 48, "Zr": 52}, "density_g_per_cm3": 7.36, "youngs_modulus_gpa": 57.17, "mean_coordination": 12.1, "mean_bond_length_angstrom": 2.909, "formation_energy_ev_per_atom": -0.049, "bulk_modulus_gpa": 116.688, "shear_modulus_gpa": 20.154, "failures": [], "structure_from_the_learned_potential": {"cubic_cell_side_angstrom": 12.067, "positions_angstrom": {"Cu": [[4.187, 9.263, 8.432], [7.402, 11.991, 8.031], [10.611, 2.439, 8.543], [0.098, 4.354, 8.79], [10.344, 5.545, 0.42], [3.666, 8.218, 0.541], [2.75, 11.548, 4.746], [0.512, 2.022, 7.152], [4.773, 10.351, 0.686], [1.652, 4.119, 6.482], [1.177, 11.474, 10.677], [3.935, 5.501, 1.892], [7.389, 7.046, 4.059], [2.619, 4.559, 8.883], [3.254, 10.018, 10.704], [6.707, 9.447, 8.154], [2.921, 10.733, 2.177], [11.288, 0.679, 11.319], [11.847, 0.04, 8.714], [9.58, 0.324, 9.384], [10.165, 10.403, 5.148], [7.876, 9.007, 5.668], [11.051, 0.231, 3.903], [10.243, 8.304, 0.376], [6.662, 4.084, 8.187], [3.416, 7.021, 7.757], [0.888, 4.601, 11.086], [8.051, 10.562, 10.086], [1.901, 6.37, 0.665], [4.123, 9.686, 4.076], [0.845, 11.85, 1.035], [4.927, 4.522, 9.922], [11.784, 9.17, 6.631], [6.087, 0.198, 1.056], [0.614, 7.773, 4.884], [4.925, 5.949, 4.22], [6.909, 2.078, 2.39], [6.531, 10.115, 3.95], [0.435, 5.448, 4.475], [8.176, 7.539, 7.533], [10.625, 7.921, 8.468], [2.713, 6.417, 5.507], [0.99, 2.179, 0.195], [8.6, 3.093, 7.079], [8.773, 3.647, 1.237], [5.413, 3.256, 4.343], [4.428, 2.72, 2.1], [7.729, 11.418, 5.685]], "Zr": [[0.612, 10.148, 3.553], [3.364, 0.604, 11.866], [10.536, 10.705, 1.398], [5.16, 11.119, 6.535], [7.634, 9.99, 0.758], [8.579, 0.858, 0.075], [1.362, 2.162, 9.65], [0.49, 4.349, 1.747], [2.033, 1.347, 2.745], [10.139, 7.244, 5.782], [7.503, 5.166, 5.81], [0.559, 11.665, 6.223], [5.416, 7.951, 5.92], [9.361, 10.119, 7.686], [5.652, 8.159, 2.399], [0.787, 6.528, 7.468], [8.203, 6.94, 1.144], [4.528, 2.109, 9.023], [9.897, 0.893, 6.418], [3.194, 3.818, 11.933], [8.534, 7.792, 10.268], [2.502, 9.182, 6.229], [2.938, 6.911, 10.312], [1.076, 9.22, 8.997], [4.415, 4.65, 6.753], [10.828, 1.811, 1.792], [3.202, 1.754, 6.024], [5.045, 0.379, 3.511], [6.591, 4.798, 2.509], [11.69, 7.335, 2.375], [1.23, 9.235, 0.33], [5.778, 11.788, 10.225], [10.852, 4.229, 6.306], [9.102, 8.841, 3.299], [11.785, 6.926, 10.724], [7.757, 4.823, 10.91], [9.767, 5.264, 3.323], [2.806, 11.711, 8.547], [7.819, 2.184, 9.44], [5.65, 8.902, 10.672], [8.43, 11.946, 3.196], [5.942, 2.583, 11.896], [0.073, 2.598, 4.481], [8.826, 2.712, 4.185], [2.623, 7.548, 3.058], [10.533, 3.266, 11.061], [9.496, 5.292, 8.612], [5.509, 6.216, 11.963], [10.711, 10.196, 10.574], [6.006, 6.614, 8.767], [2.838, 4.173, 3.936], [6.431, 1.837, 6.227]]}}, "structure_relaxed_by_dft": {"cubic_cell_side_angstrom": 12.07, "positions_angstrom": {"Cu": [[4.214, 9.305, 8.453], [7.399, 11.976, 8.033], [10.585, 2.433, 8.512], [0.101, 4.339, 8.811], [10.459, 5.486, 0.439], [3.653, 8.182, 0.552], [2.727, 11.516, 4.706], [0.503, 2.082, 7.176], [4.758, 10.328, 0.834], [1.664, 4.119, 6.465], [1.17, 11.499, 10.724], [3.928, 5.561, 1.89], [7.411, 7.04, 4.074], [2.612, 4.556, 8.801], [3.238, 10.02, 10.803], [6.714, 9.452, 8.194], [2.855, 10.733, 2.221], [11.259, 0.634, 11.376], [11.876, 0.101, 8.744], [9.63, 0.357, 9.443], [10.139, 10.409, 5.154], [7.886, 9.076, 5.657], [11.012, 0.267, 3.889], [10.353, 8.313, 0.381], [6.629, 4.077, 8.25], [3.423, 7.098, 7.745], [0.892, 4.581, 11.133], [8.103, 10.624, 10.143], [1.875, 6.36, 0.691], [4.158, 9.687, 4.049], [0.802, 11.823, 1.076], [4.812, 4.505, 9.898], [11.83, 9.215, 6.665], [6.039, 0.246, 1.002], [0.586, 7.779, 4.937], [4.951, 5.927, 4.211], [6.962, 2.084, 2.282], [6.537, 10.087, 3.886], [0.448, 5.447, 4.513], [8.141, 7.555, 7.495], [10.658, 7.966, 8.475], [2.703, 6.411, 5.505], [0.989, 2.105, 0.181], [8.601, 3.116, 7.144], [8.779, 3.661, 1.209], [5.44, 3.261, 4.307], [4.496, 2.656, 2.055], [7.66, 11.46, 5.642]], "Zr": [[0.466, 10.17, 3.545], [3.379, 0.57, 11.966], [10.452, 10.751, 1.332], [5.113, 11.176, 6.564], [7.569, 9.999, 0.8], [8.565, 0.915, 0.073], [1.506, 2.168, 9.638], [0.534, 4.245, 1.784], [1.989, 1.324, 2.772], [10.119, 7.251, 5.803], [7.518, 5.15, 5.829], [0.529, 11.727, 6.248], [5.433, 7.974, 5.88], [9.381, 10.157, 7.699], [5.636, 8.068, 2.406], [0.785, 6.524, 7.482], [8.257, 6.983, 1.078], [4.589, 2.042, 8.864], [9.835, 0.922, 6.335], [3.178, 3.772, 12.009], [8.561, 7.86, 10.226], [2.498, 9.248, 6.193], [2.982, 6.822, 10.342], [1.217, 9.158, 9.017], [4.427, 4.637, 6.72], [10.765, 1.875, 1.809], [3.189, 1.738, 6.029], [5.069, 0.381, 3.529], [6.595, 4.798, 2.435], [11.732, 7.27, 2.452], [1.175, 9.208, 0.389], [5.751, 11.748, 10.203], [10.81, 4.281, 6.317], [9.142, 8.772, 3.277], [11.82, 6.904, 10.667], [7.871, 4.847, 10.939], [9.729, 5.28, 3.309], [2.775, 11.696, 8.578], [7.76, 2.128, 9.435], [5.615, 8.881, 10.72], [8.389, 11.915, 3.15], [5.914, 2.67, 11.739], [0.083, 2.652, 4.491], [8.766, 2.709, 4.207], [2.591, 7.602, 3.087], [10.618, 3.236, 11.007], [9.506, 5.333, 8.61], [5.555, 6.183, 11.928], [10.799, 10.132, 10.503], [6.004, 6.599, 8.74], [2.866, 4.12, 3.944], [6.415, 1.83, 6.23]]}}, "run_times": ["tight r²SCAN relaxation in our DFT code, 6 runs (100 atoms): 58 to 98 s each on 16 vCPUs (AMD EPYC, Intel Xeon).", "r²SCAN relaxations in our DFT code at a strain of each sign, 19 runs (100 atoms): 62 to 250 s each on 16 vCPUs (AMD EPYC, Intel Xeon)."]}